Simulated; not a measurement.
{"formula": "Ga7AlAs8", "space_group": "F-43m", "property": "a dopant's or impurity's charge states, levels and formation energy", "of": {"defect": "Ti on Ga's site", "site": ["Ga", "24g", 0.0002, 0.25, 0.25]}, "series": ["Guests on Ga's site in Ga7AlAs8 (F-43m)", "Ti on Ga's site in different crystals"], "results": {"r²SCAN": {"method": {"name": "r²SCAN supercell at one k-point, searched from several starting structures in PBEsol, corrected for its size, and set against HSE06's band edges, with the energies of the states that are stable or nearly so from a larger supercell of 128 atoms at four k-points", "program": "VASP 6.6.1 for the supercells and the alignment of the band edges, and our DFT code for the host's permittivities, gap in HSE06 and competing phases, with our own scripts for the search, the relaxations and the size correction", "known_error": "As it's run here, against 45 measured levels of 3d metals on a site (19 in Si or Ge), this method was 0.21 eV off on average, or 17% of the gap (101% at worst), and mostly too high, where guessing mid-gap is 24% off. Any that it didn't find in the gap (8) count as at its edge. That missed our pass mark, since it often mistook the change from one guest to another. As it's run here, 30 levels of 3d metals were 0.19 eV from measured ones on average, or 22% of their mean depth, and mostly too high. Any that it didn't find in the gap (1) count as at its edge. The tests of the method as it's run here weren't blind: the calculation, and our rules for which values count, were refined after results on those cases had been seen, though nothing was fitted to them. With earlier builds and no larger supercell, a blind test passed our mark on 28 levels of Ti to Cu, nearly all in tetrahedral semiconductors, whose depths were 0.18 eV from measured ones on average (21% of the mean depth), though both in gaps of over 3.5 eV were 0.8 eV too high. Formation energies were checked only for 8 interstitial 3d metals in Si, and were 0.43 eV (16%) from measured ones on average, and mostly too low.", "formation_energies": "They are VASP's, all lowered by 0.05 eV, which is our DFT code's difference from it on single points at a charge of 0, each with its own elements. That is because VASP's PAW files here are lighter."}, "values": {"host_band_gap_in_HSE06_eV": 1.48, "stable_charges": [1, 0, -1], "transition_levels": [{"charges": "+1/0", "above_valence_band_eV": 0.6, "below_conduction_band_eV": 0.89}, {"charges": "0/-1", "above_valence_band_eV": 1.27, "below_conduction_band_eV": 0.21}], "formation_energy_with_fermi_level_at_valence_band_top_eV": {"+1": 1.09, "0": 1.69, "-1": 2.96}, "formation_energy_with_fermi_level_in_mid_gap_eV": 1.69, "growth_for_these_energies": {"favours_the_defect": "most", "chemical_potentials_from_elements_at_0_K_eV": {"Ti": -2.13, "Ga": -0.9}, "in_equilibrium_with": ["solid GaAs from the Materials Project", "solid TiAs from the Materials Project"]}, "unpaired_electrons": {"+1": 0, "0": 1, "-1": 2}, "capture_of_a_carrier": {"charge_before": 1, "captures": "electron", "zero_phonon_line_eV": 0.89, "relaxation_energy_eV": 0.1, "mean_phonon_energy_meV": null, "huang_rhys_factor": null, "classical_barrier_to_nonradiative_capture_eV": null, "emission_peak_if_radiative_eV": 0.79, "emission_width_at_300_K_eV": 0.17}}, "bader_charges": {"method": "Bader's partition of r²SCAN's density in our DFT code, on VASP's structures and spins, in units of e. They are usually much smaller than formal charges.", "by_the_cell's_charge": {"+1": {"guest": 1.55, "atom_that_it_replaces": 0.77, "nearest_neighbours": [{"element": "As", "count": 4, "mean_charge": -1.08, "in_the_perfect_crystal": -0.94}]}, "0": {"guest": 1.46, "atom_that_it_replaces": 0.77, "nearest_neighbours": [{"element": "As", "count": 4, "mean_charge": -1.12, "in_the_perfect_crystal": -0.94}]}, "−1": {"guest": 1.29, "atom_that_it_replaces": 0.77, "nearest_neighbours": [{"element": "As", "count": 4, "mean_charge": -1.13, "in_the_perfect_crystal": -0.94}]}}}, "second_code": {"method": "Our DFT code repeated the stable states in r²SCAN as single points on VASP's structures and spins, with its own PAW files and its own energies of the elements. It then searched each for a lower electronic state, with the spin free and the atoms held. The structures, the band edges, any change in a larger supercell and any hydrogen-like estimate are taken from the first calculation, so those aren't checked.", "levels_above_valence_band": {"(+1/0)": {"VASP_eV": 0.6, "dft_eV": 0.57, "difference_as_percent_of_the_gap": -1.7}, "(0/−1)": {"VASP_eV": 1.27, "dft_eV": 1.27, "difference_as_percent_of_the_gap": 0.3}}, "formation_energy_from_the_elements_in_mid_gap": {"VASP_eV": 0.51, "dft_eV": 0.46, "difference_as_percent": -9.3}, "search_by_charge": {"+1": "It found no state more than 0.05 eV lower.", "0": "It found no state more than 0.05 eV lower.", "−1": "It found no state more than 0.05 eV lower."}}, "g0w0": {"method": "Our DFT code ran G₀W₀ from r²SCAN, without spin–orbit coupling, on the host's own cell, with a k-mesh of 2×2×2, and on the defect's closed shells, with the supercell's 64 sites and one k-point. A closed shell's quasiparticle gives the level with the atoms held, and our own code corrects that for the cell's size, taking its charge as a point. VASP's energy of the relaxation that follows is added where an electron leaves, and subtracted where one arrives. A level that takes several electrons at once is the mean of its steps. These levels weren't converged in the cell's size or checked against measurements, and a d or f level can depend strongly on the functional from which G₀W₀ starts.", "host's_gap_eV": 1.55, "levels": {"(+1/0)": {"r²SCAN's_level_as_percent_of_HSE06's_gap": 40, "G₀W₀'s_level_above_its_valence_band_eV": 0.82, "as_percent_of_its_gap": 53, "steps": [{"from_charge": 1, "to_charge": 0, "G₀W₀'s_level_with_the_atoms_held_eV": 0.94, "r²SCAN's_relaxation_energy_eV": 0.1, "change_in_a_larger_supercell_eV": -0.02}]}}}}, "HSE06": {"method": {"name": "HSE06 supercell at one k-point, with the atoms relaxed from where r²SCAN left them after a search in PBEsol, and corrected for its size, with r²SCAN's changes of energy in a larger supercell of 128 atoms at four k-points", "program": "Our DFT code, after the semilocal runs in VASP 6.6.1, with our own scripts for the search, the relaxations and the size correction", "known_error": "As it's run here, against 45 measured levels of 3d metals on a site (19 in Si or Ge), this method was 0.18 eV off on average, or 16% of the gap (101% at worst), where guessing mid-gap is 24% off. Any that it didn't find in the gap (7) count as at its edge. That missed our pass mark, since it often mistook the change from one guest to another. As it's run here, 30 levels of 3d metals were 0.18 eV from measured ones on average, or 21% of their mean depth. Any that it didn't find in the gap (5) count as at its edge. The tests of the method as it's run here weren't blind: the calculation, and our rules for which values count, were refined after results on those cases had been seen, though nothing was fitted to them."}, "values": {"host_band_gap_eV": 1.48, "stable_charges": [1, 0, -1], "transition_levels": [{"charges": "+1/0", "above_valence_band_eV": 0.32, "below_conduction_band_eV": 1.16}, {"charges": "0/-1", "above_valence_band_eV": 1.27, "below_conduction_band_eV": 0.21}], "capture_of_a_carrier": {"charge_before": 1, "captures": "electron", "zero_phonon_line_eV": 1.16, "relaxation_energy_eV": 0.14, "mean_phonon_energy_meV": 28, "huang_rhys_factor": 5.2, "classical_barrier_to_nonradiative_capture_eV": 1.79, "emission_peak_if_radiative_eV": 1.02, "emission_width_at_300_K_eV": 0.21}}}, "DD-RSH-CAM": {"method": {"name": "DD-RSH-CAM supercell at one k-point, with the atoms relaxed from where r²SCAN left them after a search in PBEsol, and corrected for its size, with r²SCAN's changes of energy in a larger supercell of 128 atoms at four k-points", "program": "Our DFT code, after the semilocal runs in VASP 6.6.1, with our own scripts for the search, the relaxations and the size correction", "known_error": "As it's run here, against 42 measured levels of 3d metals on a site (19 in Si or Ge), this method was 0.23 eV off on average, or 19% of the gap (89% at worst), where guessing mid-gap is 24% off. Any that it didn't find in the gap (7) count as at its edge. That missed our pass mark, since it often mistook the change from one guest to another. It gave no value for 3 more. As it's run here, 27 levels of 3d metals were 0.44 eV from measured ones on average, or 51% of their mean depth. We count that as a miss. Any that it didn't find in the gap (7) count as at its edge. It gave no value for 3 more, which may be the harder ones. The tests of the method as it's run here weren't blind: the calculation, and our rules for which values count, were refined after results on those cases had been seen, though nothing was fitted to them."}, "values": {"host_band_gap_eV": 1.71, "stable_charges": [1, 0, -1], "transition_levels": [{"charges": "+1/0", "above_valence_band_eV": 0.2, "below_conduction_band_eV": 1.5}, {"charges": "0/-1", "above_valence_band_eV": 1.24, "below_conduction_band_eV": 0.46}], "capture_of_a_carrier": {"check_of_the_relaxation_energy": {"method": "r²SCAN in VASP, on its own structures, corrected for each cell's size", "in_the_first_supercell_at_one_k_point_eV": 0.07, "in_128_atoms_with_four_k_points_eV": 0.09}, "charge_before": -1, "captures": "hole", "zero_phonon_line_eV": 1.24, "relaxation_energy_eV": 0.11, "mean_phonon_energy_meV": 29, "huang_rhys_factor": 3.7, "classical_barrier_to_nonradiative_capture_eV": 3.04, "emission_peak_if_radiative_eV": 1.14, "emission_width_at_300_K_eV": 0.18}}}}, "agreement": "The functionals r²SCAN, HSE06 and DD-RSH-CAM agree that this defect can turn positive (a donor level) or negative (an acceptor level), and that it is stable at a charge of +1, 0 and −1. A level counts here however deep it is, and needn't dope the crystal. Of the levels that can be compared, (+1/0) differs most: r²SCAN, HSE06 and DD-RSH-CAM put it 41%, 22% and 12% of the way up their gaps, and differ by 29% of the gap. These results aren't independent: the hybrids start from r²SCAN's structures and spins, or from each other's, and try no other charge, and r²SCAN takes HSE06's band edges.", "formation_energy_from_the_elements_in_mid_gap": {"about": "The guest comes from its element at 0 K, and any atom that it replaces returns to its own, so no compound limits their chemical potentials. The Fermi level is in the middle of HSE06's gap, and each method has its own lowest charge there. The elements have r²SCAN's structures and magnetic orders in each method, but for weak moments and moves worth under 0.05 eV, and any change that r²SCAN found in a larger supercell is added in each. Unless it's noted otherwise, the r²SCAN and rev-vdW-DF2 values are VASP's, shifted by our DFT code's difference from it on single points in r²SCAN. The HSE06 value comes from the same code and supercells as its levels, with no dispersion forces. The rev-vdW-DF2 value comes from single points in VASP on r²SCAN's structures and spins, at each charge within 0.5 eV of the lowest in r²SCAN. HSE06's and rev-vdW-DF2's formation energies haven't been checked against measurements. The charge in mid-gap is 0 in r²SCAN, 0 in HSE06, +1 in rev-vdW-DF2. HSE06's value rests on elemental Ti, and a hybrid is poorly suited to a metal with partly filled d bands.", "r²SCAN": {"program": "VASP, shifted towards our DFT code", "charge": 0, "energy_eV": 0.46}, "HSE06": {"program": "our DFT code", "charge": 0, "energy_eV": 0.33, "by_charge_with_fermi_level_at_valence_band_top_eV": {"+1": 0.01, "0": 0.33, "−1": 1.6}}, "rev-vdW-DF2": {"program": "VASP, shifted towards our DFT code", "charge": 1, "energy_eV": 0.69}, "agreement": {"on_the_sign": "they agree", "spread_eV": 0.36, "spread_as_percent_of_the_mean_size": 73}}, "explaining_quantities": {"about": "These are for the first supercell, and the charges that came out stable, except those whose energy is only an estimate. Each functional relaxes from the last one's structure, and stops once it's predicted to gain under 8 meV more (16 in r²SCAN, after its first step), so distances may be a few hundredths of an Å off its own minimum, or still the last one's. One k-point can split bonds that should be equal, by as much as 6% for a soft centre in a narrow gap, and so a splitting of that size doesn't show a real distortion. A guest's move off its site may be false too. Orbitals are Kohn–Sham ones at the supercell's one k-point, which misses the band edges, and count from that functional's own valence-band top with no correction for the cell's charge, so they aren't transition levels. The nearest atoms needn't all be bonded.", "host_band_edges_on_r²SCAN's_structure_with_the_mean_potentials_aligned": {"r²SCAN": {"valence_band_top_eV": 0.0, "conduction_band_bottom_eV": 1.06}, "HSE06": {"valence_band_top_eV": -0.17, "conduction_band_bottom_eV": 1.31}}, "host_static_permittivity_in_r²SCAN_principal_values": [13.1, 13.1, 13.1], "r²SCAN": {"moments_and_shares": "within VASP's atomic spheres", "nearest_atoms_of_the_replaced_atom_Å": {"As": [2.45, 2.46, 2.46, 2.46]}, "by_charge": {"+1": {"nearest_atoms_Å": {"As": [2.48, 2.48, 2.48, 2.48]}, "guest_off_its_site_Å": 0.07, "largest_move_of_a_host_atom_Å": 0.05, "the_cell's_moment_μB": 0, "highest_filled_orbital": {"eV": -0.32, "percent_on_the_guest": 5}, "lowest_empty_orbital": {"eV": 0.76, "percent_on_the_guest": 79}}, "0": {"nearest_atoms_Å": {"As": [2.5, 2.51, 2.51, 2.52]}, "guest_off_its_site_Å": 0.05, "largest_move_of_a_host_atom_Å": 0.08, "the_cell's_moment_μB": 1, "moment_on_the_guest_μB": 0.86, "highest_filled_orbital": {"eV": 0.45, "percent_on_the_guest": 80}, "lowest_empty_orbital": {"eV": 1.02, "percent_on_the_guest": 81}}, "-1": {"nearest_atoms_Å": {"As": [2.52, 2.52, 2.52, 2.54]}, "guest_off_its_site_Å": 0.02, "largest_move_of_a_host_atom_Å": 0.08, "the_cell's_moment_μB": 2, "moment_on_the_guest_μB": 1.41, "highest_filled_orbital": {"eV": 1.03, "percent_on_the_guest": 81}, "lowest_empty_orbital": {"eV": 1.6, "percent_on_the_guest": 5}}}}, "HSE06": {"moments_and_shares": "Hirshfeld's and Voronoi's, in our DFT code", "nearest_atoms_of_the_replaced_atom_Å": {"As": [2.45, 2.46, 2.46, 2.46]}, "by_charge": {"+1": {"nearest_atoms_Å": {"As": [2.47, 2.47, 2.47, 2.47]}, "guest_off_its_site_Å": 0.07, "largest_move_of_a_host_atom_Å": 0.06, "the_cell's_moment_μB": 0, "highest_filled_orbital": {"eV": -0.35, "percent_on_the_guest": 3}, "lowest_empty_orbital": {"eV": 1.33, "percent_on_the_guest": 62}}, "0": {"no_atom_moved_in_this_functional": true, "nearest_atoms_Å": {"As": [2.5, 2.51, 2.51, 2.52]}, "guest_off_its_site_Å": 0.05, "largest_move_of_a_host_atom_Å": 0.08, "the_cell's_moment_μB": 1, "moment_on_the_guest_μB": 0.92, "highest_filled_orbital": {"eV": -0.23, "percent_on_the_guest": 29}, "lowest_empty_orbital": {"eV": 1.74, "percent_on_the_guest": 58}}, "-1": {"nearest_atoms_Å": {"As": [2.53, 2.53, 2.53, 2.55]}, "guest_off_its_site_Å": 0.01, "largest_move_of_a_host_atom_Å": 0.09, "the_cell's_moment_μB": 2, "moment_on_the_guest_μB": 1.59, "highest_filled_orbital": {"eV": 0.61, "percent_on_the_guest": 70}, "lowest_empty_orbital": {"eV": 2.03, "percent_on_the_guest": 2}}}}, "DD-RSH-CAM": {"moments_and_shares": "Hirshfeld's and Voronoi's, in our DFT code", "nearest_atoms_of_the_replaced_atom_Å": {"As": [2.46, 2.46, 2.46, 2.46]}, "by_charge": {"+1": {"nearest_atoms_Å": {"As": [2.46, 2.46, 2.46, 2.46]}, "guest_off_its_site_Å": 0.07, "largest_move_of_a_host_atom_Å": 0.07, "the_cell's_moment_μB": 0, "highest_filled_orbital": {"eV": -0.35, "percent_on_the_guest": 3}, "lowest_empty_orbital": {"eV": 1.54, "percent_on_the_guest": 56}}, "0": {"nearest_atoms_Å": {"As": [2.51, 2.51, 2.51, 2.53]}, "guest_off_its_site_Å": 0.06, "largest_move_of_a_host_atom_Å": 0.08, "the_cell's_moment_μB": 1, "moment_on_the_guest_μB": 0.95, "highest_filled_orbital": {"eV": -0.28, "percent_on_the_guest": 2}, "lowest_empty_orbital": {"eV": 1.89, "percent_on_the_guest": 50}}, "-1": {"nearest_atoms_Å": {"As": [2.54, 2.54, 2.54, 2.56]}, "guest_off_its_site_Å": 0.01, "largest_move_of_a_host_atom_Å": 0.1, "the_cell's_moment_μB": 2, "moment_on_the_guest_μB": 1.65, "highest_filled_orbital": {"eV": 0.26, "percent_on_the_guest": 68}, "lowest_empty_orbital": {"eV": 2.15, "percent_on_the_guest": 1}}}}}, "structure": {"host": {"relaxed_in": "r²SCAN", "relaxed_by": "our DFT code", "cell": {"a": 11.34}, "sites": [["Ga", "4a", 0, 0, 0], ["Ga", "24g", 0.0002, 0.25, 0.25], ["Al", "4b", 0.5, 0.5, 0.5], ["As", "16e", 0.3751, 0.3751, 0.3751], ["As", "16e", 0.875, 0.875, 0.875]], "starting_structure": "an ordered model of a disordered alloy, made by putting other elements into a structure from the Materials Project or the Crystallography Open Database and relaxing it with the learned potential PET-OMat"}, "defect_in_r²SCAN": {"supercell_vectors_Å": [[0.0, 11.34, 0.0], [-11.34, 0.0, 0.0], [0.0, 0.0, 11.34]], "the_16_nearest_atoms_from_the_guest_by_charge_Å": {"+1": [["As", 1.49, -1.4, 1.4], ["As", 1.43, 1.43, -1.43], ["As", -1.41, -1.39, -1.5], ["As", -1.4, 1.5, 1.39], ["Ga", -2.82, -2.82, -0.03], ["Al", 0.03, -2.82, 2.82], ["Ga", -2.82, 0.03, 2.82], ["Ga", 2.9, -2.81, -0.07], ["Ga", 2.9, 0.07, 2.81], ["Ga", 0.06, -2.81, -2.9], ["Ga", 0.06, 2.9, 2.81], ["Ga", -2.82, 2.91, -0.07], ["Ga", -2.82, 0.07, -2.91], ["Al", 0.02, 2.88, -2.87], ["Ga", 2.88, 0.02, -2.89], ["Ga", 2.88, 2.89, -0.02]], "0": [["As", 1.5, -1.42, 1.42], ["As", -1.44, 1.49, 1.42], ["As", -1.44, -1.42, -1.48], ["As", 1.47, 1.45, -1.45], ["Al", 0.03, -2.81, 2.81], ["Ga", -2.83, 0.04, 2.83], ["Ga", -2.83, -2.83, -0.04], ["Ga", 0.03, -2.81, -2.88], ["Ga", 0.03, 2.88, 2.81], ["Ga", 2.89, -2.82, -0.04], ["Ga", 2.89, 0.04, 2.82], ["Al", 0.03, 2.86, -2.86], ["Ga", -2.83, 0.03, -2.89], ["Ga", -2.83, 2.89, -0.03], ["Ga", 2.87, 0.04, -2.88], ["Ga", 2.87, 2.88, -0.04]], "-1": [["As", -1.46, -1.43, -1.46], ["As", -1.46, 1.47, 1.44], ["As", 1.45, -1.46, 1.46], ["As", 1.45, 1.48, -1.48], ["Ga", 2.83, -2.83, 0.01], ["Ga", 2.83, 0.0, 2.84], ["Al", 0.0, -2.84, 2.84], ["Ga", -2.85, -2.83, -0.04], ["Ga", -2.85, 0.04, 2.83], ["Ga", -0.04, -2.83, -2.85], ["Ga", 2.84, 0.03, -2.85], ["Ga", -0.03, 2.86, 2.84], ["Ga", 2.83, 2.86, -0.03], ["Al", 0.01, 2.85, -2.85], ["Ga", -2.86, -0.01, -2.85], ["Ga", -2.86, 2.86, 0.01]]}}}, "notes": {"on all the methods": ["Charges from +1 to −1 were calculated, in a supercell of 64 atoms whose images lie 11.3 Å apart. There, at one mean-value k-point, away from Γ, VASP relaxed 36 defect structures with PBEsol, and then, with r²SCAN, the best at each charge that the defect held. A relaxation stops, often at its first step in the second functional, once it is predicted to gain under 4 meV more in the first or 8 meV in the second (16 after its first step), and that gain is counted. One that runs out of steps may have up to 50 meV left. The size correction (after Kumagai and Oba) uses a static permittivity of 13.1. Of the structures in PBEsol, 12 began from random distortions on the reported site, at charges of +1, 0 and −1. Where PBEsol left other forms near the best there, the lowest few were relaxed in r²SCAN too. That stage found no clearly lower state that is counted. Each of two sites of Ga had its own search through the charges. The numbers here are for the site Ga2, on which the defect costs least in r²SCAN, to within 0.05 eV, at a charge of 0.", "The levels on the other site are only for information, and are from r²SCAN's energies in the first supercell, counted from HSE06's valence-band top. On Ga1 it costs 0.03 eV more in mid-gap, and has (+1/0) at 0.64 eV; (0/−1) at 1.24 eV.", "Only the nearest neighbours are listed, so longer bonds may be left out.", "An element's sites are numbered in the order in which the structure lists them.", "Every value leaves out spin–orbit coupling, which in r²SCAN narrows the host's gap by 0.10 eV (10%).", "The host was relaxed with its symmetry kept. On a coarser k-mesh that both codes took, VASP's gap with the supercell's PAW files differs from our DFT code's in HSE06 by −0.015 eV (−1.0%), and in DD-RSH-CAM by −0.066 eV (−3.8%). The conduction-band bottom is set by our DFT code's gap, so depths below it from VASP's cells would change by as much against VASP's own.", "DD-RSH-CAM's share of exact exchange comes from the electronic permittivity in r²SCAN, and wasn't made self-consistent. Fitted to the screening in the random-phase approximation on r²SCAN's bands, its inverse range is 1.20 Å⁻¹.", "The search can still miss a lower structure. In 91 settled defects of a random sample, twelve further random starting structures at each charge that they held lowered the least energy at some Fermi level by over 0.1 eV in 11, in r²SCAN's first supercell. The median of those falls was 0.4 eV (17% of the gap), and the largest 1.9 eV. Counting unstable charges too, 27 of 424 states fell by over 0.1 eV. This record's values include no such further random structures.", "To scale any error here, 0.1 eV is 6.7% of this crystal's gap in HSE06. The tests and other runs of ours that the methods' notes cite mostly used earlier builds of the programs."], "on r²SCAN": ["Aligned by the mean electrostatic potential, HSE06's valence-band top lies 0.17 eV below r²SCAN's, and its conduction-band bottom 0.25 eV above r²SCAN's, whose gap is 1.06 eV with the supercell's settings. Unless it is said below, a deep level stays put while those edges move, so its depth changes by that edge's shift.", "With r²SCAN, VASP also relaxed the states that are stable or nearly so in a larger supercell, of 128 atoms whose images lie 16.0 Å apart, and corrected them likewise. That changed their energies by +0.05 eV at +1, +0.03 eV at 0 and +0.05 eV at −1. In that cell they and the perfect crystal were last relaxed with four k-points in place of one, which by itself changed their energies by up to 0.02 eV. The results include those changes, while the structures and the relaxation that follows a capture are the first cell's. Any other charge takes the change of the nearest one that was repeated. Counting from the valence-band top, the first cell alone gave (+1/0) at 0.62 eV; (0/−1) at 1.25 eV.", "At a charge of +1, it has 4 As at 2.48 Å, where Ga had 4 As at 2.46 Å. At a charge of 0, with one unpaired electron and 85% of the atoms' spin on one Ti, it has 4 As at 2.51 Å, where Ga had 4 As at 2.46 Å. At a charge of −1, with two unpaired electrons and 84% of the atoms' spin on one Ti, it has 4 As at 2.52 to 2.54 Å, where Ga had 4 As at 2.46 Å.", "These energies put the crystal 2 meV per atom above its competing phases of other formulas, which is within the functional's error, so it is taken as level with them, which narrows the chemical potentials' range or fixes them.", "At a charge of +1 the defect can capture an electron from the conduction-band bottom, which frees 0.89 eV. The atoms then move, by 1.1 amu^½ Å in mass-weighted distance, and give 0.10 eV to phonons, so the emission peaks at 0.79 eV. Of that relaxation, 0.02 eV is the correction for the cell's size, mostly for the ions' polarisation beyond it. The motion and its forces are only those within the cell. They relax too little within the cell for the phonons' energy to be told from noise, but by a classical estimate the band is 0.17 eV wide at half its height at 300 K. As it came, that energy is 29 meV, for a Huang–Rhys factor of 3.4, which is only for information. The two states' parabolas cross 1.6 eV up, which is the classical barrier to capture without light. Any error in HSE06's gap passes into these energies. This isn't the light of a transition within Ti's own d or f shells, which wasn't calculated. With so little relaxation the barrier can't be told from noise either. In our tests of an earlier version of this method in GaN, emission peaks were 0.15 to 0.9 eV too low, or 4 to 26% of its gap. This capture's relaxation rests on one k-point in the first supercell, and has no usable check on more. ", "Where Ti has a partly filled d or f shell, its levels are less sure, since r²SCAN misplaces such a shell.", "The level (0/−1) lies inside r²SCAN's own conduction band, and would leave the gap if it moved with that edge to HSE06's.", "The chemical potentials rest on energies at 0 K in r²SCAN, by our DFT code, of the elements, the host and any competing phases, each relaxed within its symmetry and searched for lower magnetic states in small cells. Those phases were picked from lists of known and predicted crystals by earlier calculations and learned potentials' estimates, so one may have been missed. Unmeasured cells that seem to be only the host with a little of the guest weren't counted.", "The formation energy depends only on the difference between the two chemical potentials, and other pairs may give the same."], "on HSE06": ["Our DFT code then relaxed the perfect cell and three of the defect's structures in HSE06, on the same lattice. The perfect cell's atoms hardly moved. The valence-band top and the gap of 1.48 eV are HSE06's by our DFT code for the crystal's own cell, whose atoms were relaxed likewise, but on a k-mesh and with its symmetry kept. That hardly changed the gap.", "At each structure's end our DFT code searched for a lower electronic state, with the net spin free. The atoms were held in that search, so it can miss a state that is lower only once they have moved. For the states that count it found none more than 0.03 eV lower.", "With r²SCAN, VASP also relaxed the states that are stable or nearly so in a larger supercell, of 128 atoms whose images lie 16.0 Å apart, and corrected them likewise. That changed their energies by +0.05 eV at +1, +0.03 eV at 0 and +0.05 eV at −1. In that cell they and the perfect crystal were last relaxed with four k-points in place of one, which by itself changed their energies by up to 0.02 eV. HSE06 wasn't run in that cell, and its energies at those charges are given the same changes. Any other charge takes the change of the nearest one that was repeated.", "As the Fermi level rises through the gap, the defect's charge goes from +1 to 0, then −1. (+1/0) lies 0.32 eV above the valence-band top and 1.16 eV below the conduction-band bottom. (0/−1) lies 1.27 eV above the valence-band top and 0.21 eV below the conduction-band bottom.", "Counting from the valence-band top, the study from r²SCAN's energies, in the same gap, has (+1/0) at 0.60 eV; (0/−1) at 1.27 eV.", "At a charge of +1, it has 4 As at 2.47 Å, where Ga had 4 As at 2.46 Å. At a charge of 0, with one unpaired electron and 89% of the atoms' spin on one Ti, it has 4 As at 2.51 Å, where Ga had 4 As at 2.46 Å. At a charge of −1, with two unpaired electrons and 80% of the atoms' spin on one Ti, it has 4 As at 2.54 Å, where Ga had 4 As at 2.46 Å.", "The defect's own relaxation in HSE06 gained 0.00 eV at +1, 0.00 eV at 0 and 0.01 eV at −1.", "At a charge of +1 the defect can capture an electron from the conduction-band bottom, which frees 1.16 eV. The atoms then move, by 1.2 amu^½ Å in mass-weighted distance, and give 0.14 eV to phonons, so the emission peaks at 1.02 eV. Of that relaxation, 0.02 eV is the correction for the cell's size, mostly for the ions' polarisation beyond it. The motion and its forces are only those within the cell. By the forces that set off that motion, the phonons' mean energy is 28 meV, and so the Huang–Rhys factor is 5.2. That makes the band 0.15 eV wide at half its height in the cold, and 0.21 eV at 300 K. The two states' parabolas cross 1.8 eV up, which is the classical barrier to capture without light. Any error in HSE06's gap passes into these energies. Stiff modes rule the phonons' mean energy, so the Huang–Rhys factor is a lower bound. This isn't the light of a transition within Ti's own d or f shells, which wasn't calculated. This hybrid's light, as it's calculated here, wasn't checked against measurement. This capture's relaxation rests on one k-point in the first supercell, and has no usable check on more. ", "Where Ti has a partly filled d or f shell, its levels are less sure, since its starting structures and spins come from semilocal functionals, and a hybrid too can misplace such a shell."], "on DD-RSH-CAM": ["Our DFT code then relaxed the perfect cell and three of the defect's structures in DD-RSH-CAM, on the same lattice. The perfect cell's atoms moved by up to 0.01 Å, which gained 0.00 eV, and the defect's structures were given the same moves beforehand. The valence-band top and the gap of 1.71 eV are DD-RSH-CAM's by our DFT code for the crystal's own cell, whose atoms were relaxed likewise, but on a k-mesh and with its symmetry kept. That hardly changed the gap. DD-RSH-CAM's share of exact exchange falls from 100% at short range to 9% at long range, which is the inverse of the crystal's electronic permittivity, and is half way between at 0.4 Å.", "At each structure's end our DFT code searched for a lower electronic state, with the net spin free. The atoms were held in that search, so it can miss a state that is lower only once they have moved. For the states that count it found none more than 0.03 eV lower.", "With r²SCAN, VASP also relaxed the states that are stable or nearly so in a larger supercell, of 128 atoms whose images lie 16.0 Å apart, and corrected them likewise. That changed their energies by +0.05 eV at +1, +0.03 eV at 0 and +0.05 eV at −1. In that cell they and the perfect crystal were last relaxed with four k-points in place of one, which by itself changed their energies by up to 0.02 eV. DD-RSH-CAM wasn't run in that cell, and its energies at those charges are given the same changes. Any other charge takes the change of the nearest one that was repeated.", "As the Fermi level rises through the gap, the defect's charge goes from +1 to 0, then −1. (+1/0) lies 0.20 eV above the valence-band top and 1.50 eV below the conduction-band bottom. (0/−1) lies 1.24 eV above the valence-band top and 0.46 eV below the conduction-band bottom.", "Counting from the valence-band top, the study from r²SCAN's energies, in HSE06's gap of 1.5 eV, has (+1/0) at 0.60 eV; (0/−1) at 1.27 eV. That puts (+1/0) 0.89 eV and (0/−1) 0.21 eV below HSE06's conduction-band bottom.", "At a charge of +1, it has 4 As at 2.46 Å, where Ga had 4 As at 2.46 Å. At a charge of 0, with one unpaired electron and 91% of the atoms' spin on one Ti, it has 4 As at 2.51 Å, where Ga had 4 As at 2.46 Å. At a charge of −1, with two unpaired electrons and 82% of the atoms' spin on one Ti, it has 4 As at 2.55 Å, where Ga had 4 As at 2.46 Å.", "The defect's own relaxation in DD-RSH-CAM gained 0.01 eV at +1, 0.00 eV at 0 and 0.01 eV at −1.", "At a charge of −1 the defect can capture a hole from the valence-band top, which frees 1.24 eV. The atoms then move, by 1.4 amu^½ Å in mass-weighted distance, and give 0.11 eV to phonons, so the emission peaks at 1.14 eV. Of that relaxation, 0.02 eV is the correction for the cell's size, mostly for the ions' polarisation beyond it. The motion and its forces are only those within the cell. By the forces that set off that motion, the phonons' mean energy is 29 meV, and so the Huang–Rhys factor is 3.7. That makes the band 0.13 eV wide at half its height in the cold, and 0.18 eV at 300 K. The two states' parabolas cross 3.0 eV up, which is the classical barrier to capture without light. Any error in DD-RSH-CAM's gap passes into these energies. Stiff modes rule the phonons' mean energy, so the Huang–Rhys factor is a lower bound. This isn't the light of a transition within Ti's own d or f shells, which wasn't calculated. This hybrid's light, as it's calculated here, wasn't checked against measurement.", "Where Ti has a partly filled d or f shell, its levels are less sure, since its starting structures and spins come from semilocal functionals, and a hybrid too can misplace such a shell."]}, "run_times": ["HSE06 single point, with a search for lower states, in our DFT code, 2 runs (64 atoms): 681 to 1,161 s each on 8 vCPUs (AMD EPYC, Intel Xeon).", "HSE06 relaxation, with a search for lower states, in our DFT code, 4 runs (64 atoms): 155 to 961 s each on 8 vCPUs (AMD EPYC, Intel Xeon).", "HSE06 band edges of the host in our DFT code, 2 runs (16 atoms): 21 to 26 s each on 16 vCPUs (AMD EPYC).", "HSE06 relaxation of the host's own cell in our DFT code (16 atoms): 37 s on 16 vCPUs (Intel Xeon).", "DD-RSH-CAM single point, with a search for lower states, in our DFT code, 2 runs (64 atoms): 971 to 2,031 s each on 8 vCPUs (Intel Xeon).", "DD-RSH-CAM relaxation, with a search for lower states, in our DFT code, 4 runs (64 atoms): 645 to 2,155 s each on 8 vCPUs (Intel Xeon).", "DD-RSH-CAM band edges of the host in our DFT code, 2 runs (16 atoms): 25 to 32 s each on 16 vCPUs (AMD EPYC).", "DD-RSH-CAM relaxation of the host's own cell in our DFT code (16 atoms): 61 s on 8 vCPUs (AMD EPYC).", "HSE06 single point of a reference in our DFT code, 2 runs (2 to 4 atoms): 21 to 31 s each on 8 vCPUs (AMD EPYC).", "r²SCAN single point, with a search for lower states, in our DFT code, 4 runs (64 atoms): 52 to 177 s each on 8 vCPUs (AMD EPYC, Intel Xeon).", "r²SCAN single point of a reference in our DFT code, 2 runs (2 to 4 atoms): 4 to 8 s each on 8 vCPUs (AMD EPYC).", "G₀W₀ of the host in our DFT code (16 atoms): 36 s on 16 vCPUs (Intel Xeon).", "G₀W₀ of a doped supercell in our DFT code (64 atoms): 91 s on 16 vCPUs (Intel Xeon)."]}